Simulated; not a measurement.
{"formula": "TlZnSnCl5", "space_group": "C2/c", "property": "relaxed structure and formation energy", "method": {"name": "r²SCAN+rVV10", "program": "our DFT code"}, "notes": ["A learned potential took the relaxation's first steps, and DFT finished it. No distortion of lower symmetry was looked for, except any that an order of spins or orbitals brings, so the crystal may be unstable against one.", "The values with spin–orbit coupling rest on a further run, with no atom moved. All the others leave it out. In our tests on six compounds, our DFT code and VASP differed by 0.01 eV per atom on average in the coupling's effect on the formation energy.", "The hull is built from a list of measured and predicted phases of these elements, in the same method. Most of those were relaxed by a learned potential and then loosely by DFT, which in a few left the potential's cell as it was.", "Without spin–orbit coupling, which lowers free atoms of Tl, Pb, Bi and Po, the cohesive energy is too high.", "A label such as Cl1 counts that element's sites, in the structure's order.", "The formation energy is relative to hcp Tl, hcp Zn, grey Sn and Cl₂ molecules.", "Our list of phases has no other structure of this formula, so none was compared.", "Without spin–orbit coupling, the gap in r²SCAN+rVV10 of a halide of Tl or Pb is typically about 10% too narrow."], "values": {"formation_energy_eV_per_atom": -1.258, "energy_above_hull_meV_per_atom": 54, "cohesive_energy_eV_per_atom": 3.02, "band_gap_eV": 3.11, "gap_is_direct": false, "least_direct_gap_eV": 3.23, "density_g_per_cm3": 3.99, "volume_Å3_per_atom": 29.45, "magnetic_order": "none", "formation_energy_with_spin_orbit_eV_per_atom": -1.23, "band_gap_with_spin_orbit_eV": 3.04, "least_direct_gap_with_spin_orbit_eV": 3.14, "dimensions_of_bonding": 3, "is_polar": false, "nearest_neighbours_Å": {"Zn–Cl": 2.27, "Sn–Cl": 2.71, "Tl–Cl": 3.04}, "neighbours": {"Tl": "5 Cl (1 at 3.04, 2 at 3.15 and 2 at 3.28 Å) [4 more Cl at 3.79 to 3.88 Å]", "Zn": "4 Cl (2 at 2.27 and 2 at 2.28 Å) [ZnCl₄ tetrahedron, angles 102 to 115°]", "Sn": "6 Cl (2 at 2.71, 2 at 2.89 and 2 at 2.90 Å) [SnCl₆ octahedron, angles 80 to 100°]", "Cl1": "2 Sn at 2.71 Å (123° apart) and 1 Tl at 3.04 Å", "Cl2": "1 Zn at 2.27 Å, 1 Sn at 2.89 Å and 1 Tl at 3.15 Å", "Cl3": "1 Zn at 2.28 Å, 1 Sn at 2.90 Å (Zn–Cl–Sn 129°) and 1 Tl at 3.28 Å"}, "shortest_distances_of_other_pairs_Å": {"Tl–Zn": 3.99}, "lowest_mixture_of_other_formulas": [{"formula": "TlSn2Cl5", "space_group": "I4/mcm", "share_of_atoms": 0.5, "formation_energy_eV_per_atom": -1.239, "structure_is_by_analogy": true}, {"formula": "ZnCl2", "space_group": "P4_2/nmc", "share_of_atoms": 0.281, "formation_energy_eV_per_atom": -1.424, "structure_is_from": "the Materials Project"}, {"formula": "Tl2ZnCl4", "space_group": "P2_1/m", "share_of_atoms": 0.219, "formation_energy_eV_per_atom": -1.335, "structure_is_by_analogy": true}], "energy_above_that_mixture_meV_per_atom": 54}, "structure": {"cell": {"a": 8.883, "b": 12.157, "c": 9.54, "beta": 113.84}, "sites": [["Tl", "4e", 0, 0.3561, 0.25], ["Zn", "4e", 0, 0.6842, 0.25], ["Sn", "4a", 0, 0, 0], ["Cl", "4e", 0, 0.1061, 0.25], ["Cl", "8f", 0.1264, 0.2119, 0.6325], ["Cl", "8f", 0.1729, 0.4226, 0.9461]], "relaxed_in": "r²SCAN+rVV10", "before_relaxation": {"source": "a calculated one from the Alexandria database", "space_group": "C2/c", "cell": {"a": 9.201, "b": 12.229, "c": 10.083, "beta": 114.22}, "sites": [["Tl", "4e", 0, 0.3467, 0.25], ["Zn", "4e", 0, 0.6843, 0.25], ["Sn", "4a", 0, 0, 0], ["Cl", "4e", 0, 0.0926, 0.25], ["Cl", "8f", 0.1199, 0.2117, 0.6332], ["Cl", "8f", 0.1741, 0.4282, 0.9288]]}}, "notes_on_the_results": {"notes": ["Through its 5 Cl, Tl shares edges with 1 Zn and 2 Sn, and corners with 2 Zn and 2 Sn. Through its 4 Cl, Zn shares an edge with 1 Tl, and corners with 2 Tl and 4 Sn. Through its 6 Cl, Sn shares edges with 2 Tl, and corners with 2 Tl, 4 Zn and 2 Sn (Sn–Cl–Sn 123°).", "No moments survive from a start with parallel spins.", "The band gap is indirect, from the zone-boundary point k = (0, 1, 0) to a point near k = (0.16, 0, −0.04). The least direct gap lies at the zone-boundary point k = (0.5, 0.5, 0). Here k is in the reciprocal axes of the conventional cell."], "on_the_method": {"known_error": "On compounds with a large volume per atom in our tests, it missed measured formation enthalpies by 0.06 eV per atom and volumes by 1.7% on average. Its competing phases and elements may have used any of our builds. Put on one zero, their energies agreed within 0.13 meV per atom in nine of ten, but about one magnetic run in fifty ended in another state."}}, "run_times": {"relaxation_and_ground_state": ["The learned potential PET-MAD, first guess at the structure, which DFT may not use (16 atoms): 16 s on 4 vCPUs (AMD EPYC).", "Our DFT code, r²SCAN+rVV10 single point (16 atoms, 3×3×3 k-mesh, spin-polarised): 10 s on 16 vCPUs (Intel Xeon).", "Our DFT code, r²SCAN+rVV10 single point (16 atoms, 16 k-points): 15 s on 4 vCPUs (Intel Xeon).", "Our DFT code, r²SCAN+rVV10 relaxation, 2 runs (16 atoms): 12 s (84 k-points, 2 steps) and 22 s (3×3×3 k-mesh, 8 steps) on 16 vCPUs (Intel Xeon).", "Our DFT code, r²SCAN+rVV10 single point with band energies, 4 runs (16 atoms, 3×3×3 k-mesh): from 9 s (bands at 10 k-points) to 18 s (bands at 37 k-points) on 16 vCPUs, summing to 48 s.", "Our DFT code, r²SCAN+rVV10+SOC single point with band energies (16 atoms, 16 k-points, bands at 12 k-points): 15 s on 16 vCPUs (Intel Xeon).", "Together these used 31 vCPU-minutes."]}}